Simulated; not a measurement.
{"formula": "CoNi2", "space_group": "C2/m", "property": "magnetic ground state among collinear orders", "method": {"name": "r²SCAN", "program": "dft", "known_error": "On metals of V to Ni other than oxides and halides in our tests, it told rightly whether a magnet has a net moment or is an antiferromagnet in 82 of 96, made strong magnets' net moments 14% too large on average, and gave moments to 13 of 22 that have no magnetic order. Its competing phases and elements may have used any of our builds. Put on one zero, their energies agreed within 0.13 meV per atom in nine of ten, but about one magnetic run in fifty ended in another state."}, "notes": ["The moments are spins alone, and a site's is that within a sphere whose radius is about 0.4 of its atom's shortest bond.", "A label such as Ni1 counts that element's sites, in the structure's order.", "Moments that are too large can reverse the polarisation's sign, as they do in iron.", "r²SCAN puts the magnetic metals Cr, Fe and Co too low in energy beside many of their compounds, so one that has been made can seem unstable, most of all where that element is among its competing phases.", "In our tests r²SCAN made most magnetic metals' net moments too large, a few by over half. A weak moment can be several times too large, and even a large one may not be real."], "caution": "Some of these results are doubtful; see the notes after them.", "structure": {"cell": {"a": 9.201, "b": 2.422, "c": 6.778, "beta": 121.79}, "sites": [["Co", "4i", 0.13, 0, 0.1684], ["Ni", "4i", 0.1338, 0, 0.5169], ["Ni", "4i", 0.3859, 0, 0.1615]], "relaxed_in": "r²SCAN", "starting_structure": "a calculated one from the Alexandria database"}, "values": {"magnetic_order": "ferromagnetic", "kind_of_order_is_decided_in_this_method": true, "net_moment_μB_per_formula_unit": 3.28, "magnetisation_T": 1.19, "site_moments_μB": {"Co": 2.01, "Ni1": 0.76, "Ni2": 0.77}, "spin_polarisation_at_fermi_level_percent": -76, "list_of_orders": [{"order": "parallel spins", "energy_meV_per_magnetic_atom": 0}, {"order": "spins opposed in none of the Co–Co pairs at 2.28 Å, all of the Co–Ni1 pairs at 2.34 Å and all of the Ni1–Ni1 pairs at 2.35 Å (0.2 to 0.7 μB on Ni)", "energy_meV_per_magnetic_atom": 50}, {"order": "spins opposed in none of the Co–Co pairs at 2.28 Å, none of the Co–Ni1 pairs at 2.34 Å and all of the Ni1–Ni1 pairs at 2.35 Å (0.6 μB on Ni)", "energy_meV_per_magnetic_atom": 54}, {"order": "spins opposed in all of the Co–Co pairs at 2.28 Å, none of the Co–Ni1 pairs at 2.34 Å and none of the Ni1–Ni1 pairs at 2.35 Å (0.4 to 0.8 μB on Ni)", "energy_meV_per_magnetic_atom": 100}]}, "ground_state": {"method": "r²SCAN", "program": "dft", "energy_above_hull_meV_per_atom": 88}, "notes_on_the_results": {"notes": ["By their coarse meshes of k-points, the list's energies can be several meV off.", "The polarisation is averaged over about 0.1 eV, and is negative since it favours the minority spin.", "Another structure of this formula, one from Alexandria in space group Immm, lies 83 meV per atom below the crystal.", "This is the lowest state found from 33 collinear starts. The list's distances and energies, per Co or Ni atom, are from rougher runs with fewer k-points, on the structure relaxed from parallel spins. With the two compared states relaxed and with the full k-points, the best other state lies 50 meV per Co or Ni atom higher. The list leaves out further states, from +75 up."]}}